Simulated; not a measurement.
{"formula": "Li3Mn4O8", "space_group": "C2/m", "property": "a calculation that gave no result", "of": {"calculation": "magnetocrystalline anisotropy", "settings": {"functional": "r2SCAN", "self-consistent": false}}, "method": {"name": "magnetocrystalline anisotropy, for the crystal as relaxed in r²SCAN+U (U = 1.7 eV on Mn)", "program": "dft"}, "notes": ["The remaining notes are on the crystal's structure and ground state.", "In our tests on oxides, the gap in r²SCAN with a U missed measured ones by 0.5 eV on average, and was about as often too wide as too narrow.", "r²SCAN+U can choose the wrong magnetic order, or give one to a crystal that really has none."], "caution": "The crystal's structure or ground state is in some doubt; see the notes after the results.", "structure": {"cell": {"a": 10.43, "b": 5.653, "c": 5.833, "beta": 122.76}, "sites": [["Li", "2a", 0, 0, 0], ["Li", "4f", 0.25, 0.25, 0.5], ["Mn", "2c", 0, 0, 0.5], ["Mn", "2d", 0, 0.5, 0.5], ["Mn", "4e", 0.25, 0.25, 0], ["O", "4i", 0.2205, 0, 0.7414], ["O", "4i", 0.2438, 0, 0.2152], ["O", "8j", 0.0074, 0.2446, 0.2875]], "relaxed_in": "r²SCAN+U (U = 1.7 eV on Mn)", "starting_structure": "a calculated one from the Materials Project"}, "ground_state": {"method": "r²SCAN+U", "program": "dft", "energy_above_hull_meV_per_atom": 36, "magnetic_order": "ferrimagnetic"}, "notes_on_the_results": {"notes": ["The anisotropy is not settled, since the spins' response to spin–orbit coupling comes out unstable. An unstable response may be the method's fault, or the calculated collinear order may be no minimum.", "The remaining notes are on the crystal's structure and ground state.", "In its magnetic order, a distortion strains the crystal by up to 0.4%, which is averaged out in the structure that is given."]}, "run_times": {"this_calculation": ["r²SCAN single point with force-theorem magnetic anisotropy, stopped by an error, 3 runs (15 atoms, 4×4×4 k-mesh, spin-polarised): 36 to 50 s each on 16 vCPUs (Intel Xeon), summing to 2.1 min."]}}